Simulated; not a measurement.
{"formula": "Sr3OsO6", "space_group": "P-1", "property": "electric field gradients and quadrupole couplings", "method": {"name": "r²SCAN", "program": "dft", "known_error": "These runs use the DFT code's usual PAW data, as the ground state did."}, "notes": ["The gradients are for atoms at rest. Vzz is the tensor's principal value of largest size. A coupling is the size of eQVzz/h, for the isotope's tabulated quadrupole moment Q (Stone, IAEA, INDC(NDS)-0833, 2021). A site's number counts its element's sites in the structure's order.", "Spin–orbit coupling is left out, which can move the gradients at and beside Os. In our tests it moved some heavy elements' by next to nothing, and Bi's in Bi₂Se₃ by over half.", "We haven't compared a gradient at Os with measurement, so the known error doesn't cover it.", "The gradients are those of the magnetic state, whose order, uneven filling of the orbitals or slight distortion can give a site a gradient or an asymmetry that the structure's symmetry forbids. Where it makes a site's atoms differ, the largest is given. An NQR line leaves out the hyperfine field of that order, which would split it.", "The gradient at Os depends on how its open d shell is filled, which spin–orbit coupling, left out here, can change. In our tests on four salts of Fe with nearly degenerate d orbitals, the splittings were mostly 1.6 to 3 times too large.", "The remaining notes are on the crystal's structure and ground state.", "Without a U, r²SCAN can turn an insulating oxide or halide with moments into a metal.", "The magnetic orders were compared without spin–orbit coupling, which is strong on Os, and can change which is lowest.", "r²SCAN can give a metal moments that are too large, or that the real one lacks, and can choose the wrong order."], "caution": "Some of these results are doubtful; see the notes after them.", "values": {"sites": {"Sr1": {"Vzz_1e21_V_per_m2": -5.11, "asymmetry": 0.36, "isotope": "87Sr", "quadrupole_coupling_size_MHz": 37.7, "highest_NQR_line_MHz": 6.22}, "Sr2": {"Vzz_1e21_V_per_m2": -4.25, "asymmetry": 0.74, "isotope": "87Sr", "quadrupole_coupling_size_MHz": 31.3, "highest_NQR_line_MHz": 4.99}, "Os": {"Vzz_1e21_V_per_m2": -19.6, "asymmetry": 0.05, "Vzz_axis": "towards a neighbouring O", "isotope": "189Os", "quadrupole_coupling_size_MHz": 408, "highest_NQR_line_MHz": 204}, "O1": {"Vzz_1e21_V_per_m2": 3.53, "asymmetry": 0.86, "isotope": "17O", "quadrupole_coupling_size_MHz": 2.19, "highest_NQR_line_MHz": 0.591}, "O2": {"Vzz_1e21_V_per_m2": -3.83, "asymmetry": 0.84, "isotope": "17O", "quadrupole_coupling_size_MHz": 2.37, "highest_NQR_line_MHz": 0.643}, "O3": {"Vzz_1e21_V_per_m2": 5.27, "asymmetry": 0.11, "isotope": "17O", "quadrupole_coupling_size_MHz": 3.26, "highest_NQR_line_MHz": 0.977}}}, "structure": {"cell": {"a": 5.825, "b": 5.846, "c": 5.914, "alpha": 90.05, "beta": 118.63, "gamma": 119.01}, "sites": [["Sr", "1a", 0, 0, 0], ["Sr", "2i", 0.4953, 0.2598, 0.7248], ["Os", "1g", 0, 0.5, 0.5], ["O", "2i", 0.0238, 0.7999, 0.362], ["O", "2i", 0.0687, 0.6798, 0.816], ["O", "2i", 0.4542, 0.6741, 0.6787]], "relaxed_in": "r²SCAN", "starting_structure": "a calculated one from the Open Quantum Materials Database"}, "ground_state": {"method": "r²SCAN", "program": "dft", "energy_above_hull_meV_per_atom": 30, "magnetic_order": "antiferromagnetic"}, "notes_on_the_results": {"notes": ["By Löwdin's projections in the DFT code, Os's d orbitals hold 5.56 electrons, and dxy + dx²−y² − (dxz + dyz)/2 − dz² is −0.39, with z along the axis of Vzz. These counts move charge from anions to cations, so they compare only between sites with like neighbours, and to about 0.03 electron. A positive imbalance makes Vzz more positive, but uneven p orbitals, which aren't counted, often outweigh it.", "At Sr1, Sr2, O1, O2 and O3, a coarser mesh of k-points may change the gradient by up to a quarter, or by 0.04 × 10²¹ V/m² where it is small.", "Where the asymmetry is near 1, Vzz's sign and axis say little.", "The remaining notes are on the crystal's structure and ground state.", "The crystal lies 30 meV per atom above another structure of this formula, one built by analogy with a form of Sr₃TeO₆, in space group P-1 too but with its atoms arranged differently."]}, "run_times": {"this_property": ["r²SCAN single point with electric field gradients (20 atoms, 640 k-points, spin-polarised): 87 s on 16 vCPUs (Intel Xeon).", "r²SCAN single point with electric field gradients on a coarser k-mesh as a check (20 atoms, 288 k-points, spin-polarised): 52 s on 16 vCPUs (Intel Xeon).", "r²SCAN single point (20 atoms, 352 k-points, spin-polarised): 2.6 min on 16 vCPUs (AMD EPYC).", "Together these used 78 vCPU-minutes."]}}